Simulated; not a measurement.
{"title": "PH₃(g) → PH₂* + H*, at two bonded surface atoms (bare Ga and bare N) on GaN(11-20)", "sort": "dissociative adsorption", "process": "epitaxy on GaN from the vapour, or its doping, pretreatment or contamination", "equation": "PH₃(g) → PH₂* + H*", "surface": "GaN(11-20): the unreconstructed a-plane. It is clean. The site is two bonded surface atoms (Ga and N), which are bare. In the equation, * marks a group on the surface.", "molecules": ["phosphine"], "series": [{"series": "dissociative adsorption, as the reaction changes (crystal: GaN; face: (11-20); cover of the other sites: none; at two bonded surface atoms (bare Ga and bare N))", "what_changes": "the reaction", "here": "PH₃(g) → PH₂* + H*"}, {"series": "dissociative adsorption, as the face changes (reaction: PH₃(g) → PH₂* + H*; crystal: GaN; cover of the other sites: none)", "what_changes": "the face", "here": "(11-20), at two bonded surface atoms (bare Ga and bare N)"}, {"series": "dissociative adsorption, as the crystal changes (reaction: PH₃(g) → PH₂* + H*; face: (11-20); cover of the other sites: none; site: two bonded surface atoms)", "what_changes": "the crystal", "here": "GaN, at two bonded surface atoms (bare Ga and bare N)"}], "method": {"slab": "The slab has 5 atomic layers, and was built at the bulk's r²SCAN+rVV10 lattice constants. Its lowest layer is held, as is the underside's ending of H. The top's reconstruction and cover were chosen, and weren't tested against others. For this record DFT relaxed all but the 32 held atoms of the slab's 96 (Ga₄₀N₄₀H₁₆), in a periodic cell of 11.01 by 10.35 Å at 90° (1.14 nm²) that is 22.5 Å high. Any DFT that went into making the slab beforehand, as for its lattice constants, was done in our DFT code, another plane-wave PAW code.", "dft": "Plane-wave PAW DFT in VASP 6.6.1, with a cutoff of 500 eV, a 2×2 mesh of k-points shifted from Γ by 0.5 and 0.5 of a step, Gaussian smearing of 0.02 eV and a dipole correction. Each gas is one molecule in a box, at the same cutoff. The PAW datasets are VASP's Ga_d, H_GW, N_GW_new and P_h, whose projectors are applied in real space on slabs. Structures were converged on r²SCAN+rVV10's own forces, to 0.03 eV/Å unless a doubt says otherwise, by our optimiser, in which a learned potential only chooses the next point. Each energy is then a single point from a fresh start, with its total moment held at a whole number. Where a closed shell on a slab had orbitals that polarise easily, or a narrow gap, a start with opposed moments was tried too, and a triplet if that won, if the gap was narrow or, in r²SCAN+rVV10, if one atom had filled and empty levels close together. A molecule with a small gap was tried at other total moments. Other methods began from r²SCAN+rVV10's moments, and on a slab kept an open shell's total. The lowest state is given, and that search can miss a lower one. The values in HSE06-D3(BJ), rev-vdW-DF2 and RPBE are such single points on r²SCAN+rVV10's structures, and not those methods' own minima or saddles. RPBE has no dispersion term, so can put a state that dispersion binds, as it does a large adsorbed molecule, far too high. Short launches in RPBE start each run, seed its spins, and print the charges of r²SCAN+rVV10's orbitals, which they then hold still. Their energies and forces, of which VASP can warn, aren't used.", "search": "Paths were searched with the potential PET-MAD (PET-MAD-S 1.6, learned from r²SCAN without spin), with D3(BJ) added. From 2 choices of reacting atoms it relaxed 104 poses with the bonds half made, tried to climb from 16 of them to saddles, and drove the bonds from 10 other starts, and found 14 paths, repeats included. The choices were of these sorts: PH₂ goes to the Ga atom and H to the N atom; PH₂ goes to the N atom and H to the Ga atom. 2 of the lowest paths were then tried in DFT. The record gives one that runs downhill from the gas if there is one, and otherwise the lowest, preferring those without side reactions. Each saddle has a negative curvature in DFT, and was followed down on both sides. A lower path, or another reaction altogether, may exist. Any barrier between the gas and the path's start wasn't searched for in DFT.", "zero_point_terms": "They are harmonic, from the vibrations of 10 atoms at and around the reacting bonds, with all the others held. Each is for r²SCAN+rVV10's own states, and needn't suit a method whose value is between others. DFT's are from central differences of 0.03 Å, which soften the turning of an X–H, so that a free H₂'s or HF's reads up to about 200i cm⁻¹. "}, "known_errors": ["This sort of step missed our check against measurements. Against 3 measured activation energies of hydrides' and HCl's sticking on Si(001) and Ge(001), with zero-point terms added and the lowest of our mechanisms for each, r²SCAN+rVV10 was off by 0.33 eV on average (98% of their mean size), and too low in each. On the same structures the error was 0.26 eV (77%) in HSE06-D3(BJ), 0.21 eV (62%) in rev-vdW-DF2, 0.19 eV (57%) in RPBE. An apparent activation energy of sticking is only a rough measure of the saddle's energy from the gas. These checks, and any counts of repeated searches, are from calculations in our DFT code, another code. On our DFT code's structures for 81 cases, VASP's barriers and energies differed from that code's by a mean 0.016 eV in r²SCAN+rVV10 (1.4% of their mean size), by 0.009 eV or less in HSE06-D3(BJ) and RPBE (under 1%), and by 0.031 eV in rev-vdW-DF2 (3%). In the 38 quickest of 64 cases that were repeated whole, r²SCAN+rVV10's values differed by a median 0.013 eV (1%). But three of those searches ended with another path or site, and had values up to fourfold, or 1.5 eV, apart.", "In 94 random steps of this kind, a second search with two to four times the tries found a path more than 0.1 eV lower, or one with no barrier, in 6, where barriers averaged 1.0 eV. Six slower ones hadn't ended, and neither search can find a mechanism that wasn't among its routes.", "In our DFT code, a finer k-mesh moved barriers and reaction energies by under 0.01 eV on average (under 1%), and by 0.17 eV at most.", "Energies are electronic ones, extrapolated to no smearing, with no zero-point, thermal or entropy terms and no spin–orbit coupling. They hold for this slab and coverage, and the slab's size wasn't varied for this case."], "reacting_bonds": {"site_and_mechanism": "PH₂ goes to the Ga atom and H to the N atom", "bonds_to_form": ["P97–Ga10", "H98–N7"], "bonds_to_break": ["P97–H98"]}, "outcome": "One saddle was found on the path.", "values": [{"quantity": "barrier", "definition": "The energy of the saddle less that of the path's start.", "eV": {"r²SCAN+rVV10": 1.15, "HSE06-D3(BJ)": 1.16, "rev-vdW-DF2": 1.12, "RPBE": 1.07}, "agreement": "The slab's 3 methods with dispersion span 0.04 eV, or 3% of r²SCAN+rVV10's value.", "zero_point_term_to_add_eV": {"r²SCAN+rVV10": -0.11}}, {"quantity": "saddle's energy from the gas", "definition": "The energy of the saddle less that of the reactants apart. It's negative where the saddle lies below the gas's level.", "eV": {"r²SCAN+rVV10": 0.12, "HSE06-D3(BJ)": 0.09, "rev-vdW-DF2": 0.21, "RPBE": 0.72}, "agreement": "The slab's 3 methods with dispersion agree on the sign, and span 0.12 eV, or 100% of r²SCAN+rVV10's value. RPBE, without dispersion, has the same sign as r²SCAN+rVV10.", "zero_point_term_to_add_eV": {"r²SCAN+rVV10": -0.02}}, {"quantity": "reverse barrier", "definition": "The energy of the saddle less that of the path's end.", "eV": {"r²SCAN+rVV10": 1.78, "HSE06-D3(BJ)": 1.86, "rev-vdW-DF2": 1.7, "RPBE": 1.7}, "agreement": "The slab's 3 methods with dispersion span 0.16 eV, or 9% of r²SCAN+rVV10's value.", "zero_point_term_to_add_eV": {"r²SCAN+rVV10": -0.15}}, {"quantity": "adsorption energy", "definition": "The energy of the path's start less that of the reactants apart. It's negative where the gas binds, before it reacts. Only places near the reacting sites were searched.", "eV": {"r²SCAN+rVV10": -1.03, "HSE06-D3(BJ)": -1.07, "rev-vdW-DF2": -0.91, "RPBE": -0.36}, "agreement": "The slab's 3 methods with dispersion agree on the sign, and span 0.16 eV, or 16% of r²SCAN+rVV10's value. RPBE, without dispersion, has the same sign as r²SCAN+rVV10.", "zero_point_term_to_add_eV": {"r²SCAN+rVV10": 0.09}}, {"quantity": "reaction energy", "definition": "The energy of the path's end less that of the reactants apart. It's negative where the step releases energy. The product is the minimum in which this path ends, and may not be the lowest.", "eV": {"r²SCAN+rVV10": -1.65, "HSE06-D3(BJ)": -1.77, "rev-vdW-DF2": -1.49, "RPBE": -0.98}, "agreement": "The slab's 3 methods with dispersion agree on the sign, and span 0.28 eV, or 17% of r²SCAN+rVV10's value. RPBE, without dispersion, has the same sign as r²SCAN+rVV10.", "zero_point_term_to_add_eV": {"r²SCAN+rVV10": 0.13}}], "rate_constants": {"about": "log₁₀ of rates in s⁻¹ over one saddle at one site, by harmonic transition-state theory. Each takes its method's energies, and r²SCAN+rVV10's quantum vibrations of the atoms that the zero-point terms cover, with those under 50 cm⁻¹ raised to that. The spread is that of the methods with dispersion. It isn't the whole error, since tunnelling, other paths, anharmonic motion and the other atoms' entropy are left out. None is given where a barrier is too low for the theory, or from a molecule that the method binds by under 3kT. They haven't been checked against measurements, and aren't rates of growth or etching.", "tables": [{"of": "From the gas over the saddle. It's for a free site and an ideal gas at 1 Torr, and holds while adsorbed molecules mostly desorb again. None is given where they would mostly fill the site.", "rates": [{"celsius": 700, "log10_per_second": {"r²SCAN+rVV10": 2.1, "HSE06-D3(BJ)": 2.3, "rev-vdW-DF2": 1.6, "RPBE": -1.0}, "spread_in_decades": 0.7}, {"celsius": 900, "log10_per_second": {"r²SCAN+rVV10": 2.3, "HSE06-D3(BJ)": 2.5, "rev-vdW-DF2": 1.9, "RPBE": -0.2}, "spread_in_decades": 0.6}, {"celsius": 1100, "log10_per_second": {"r²SCAN+rVV10": 2.5, "HSE06-D3(BJ)": 2.6, "rev-vdW-DF2": 2.2, "RPBE": 0.3}, "spread_in_decades": 0.4}]}, {"of": "From the path's start over the saddle. The molecule can desorb instead, so this doesn't rank gases by how readily they react.", "rates": [{"celsius": 700, "log10_per_second": {"r²SCAN+rVV10": 7.5, "HSE06-D3(BJ)": 7.5, "rev-vdW-DF2": 7.7, "RPBE": 7.9}, "spread_in_decades": 0.2}, {"celsius": 900, "log10_per_second": {"r²SCAN+rVV10": 8.5, "HSE06-D3(BJ)": 8.4, "rev-vdW-DF2": 8.6, "RPBE": null}, "spread_in_decades": 0.2}, {"celsius": 1100, "log10_per_second": {"r²SCAN+rVV10": 9.2, "HSE06-D3(BJ)": 9.1, "rev-vdW-DF2": 9.3, "RPBE": null}, "spread_in_decades": 0.2}]}, {"of": "Backwards from the path's end over the saddle.", "rates": [{"celsius": 700, "log10_per_second": {"r²SCAN+rVV10": 4.3, "HSE06-D3(BJ)": 3.9, "rev-vdW-DF2": 4.7, "RPBE": 4.7}, "spread_in_decades": 0.8}, {"celsius": 900, "log10_per_second": {"r²SCAN+rVV10": 5.8, "HSE06-D3(BJ)": 5.5, "rev-vdW-DF2": 6.1, "RPBE": 6.1}, "spread_in_decades": 0.6}, {"celsius": 1100, "log10_per_second": {"r²SCAN+rVV10": 6.9, "HSE06-D3(BJ)": 6.6, "rev-vdW-DF2": 7.1, "RPBE": 7.1}, "spread_in_decades": 0.5}]}]}, "notes": ["HSE06-D3(BJ)'s exact exchange is on VASP's coarser grid (PRECFOCK = Fast). "], "states": {"about": "All of these are r²SCAN+rVV10's, unless a key names another method. An atom's number is its place in the cell, and a bonded neighbour is any atom within about 1.3 times the sum of the covalent radii, which at a saddle can be a mere contact. Energies count from the surface before the step, with any arriving gas far away. An imaginary wavenumber is from DFT's curvature along a direction that the optimiser's model gave, so its size is roughly a lower limit. Stiff vibrations are the harmonic ones above 1300 cm⁻¹, of the atoms around the reacting bonds alone. A slab's gap and edges are those of the whole thin slab at its k-points, surface states and underside included, so they aren't the material's own. Those points omit Γ, so they can overstate even the slab's gap, and serve only to compare states. Where a molecule has no bound empty level, its LUMO is a state of its box. The dipole is the whole cell's, and is positive where its positive end is on top. Bader's charges are from VASP's smooth valence density, in basins that critic2 found, and in tests lay up to 0.23 e from those of our DFT code (about 6% of Si's, and 10% of H's). ", "in_order": [{"state": "the surface before the step", "is": "a minimum", "bonded_neighbours_Å": {"N7": "Ga5 1.84, Ga10 1.86, Ga25 1.92", "Ga10": "N12 1.84, N7 1.86, N24 1.92"}, "bader_charges_e": {"N7": -1.52, "Ga10": 1.51}, "gap_eV": {"r²SCAN+rVV10": 3.1, "HSE06-D3(BJ)": 3.96}, "band_edges_from_the_vacuum_eV": {"r²SCAN+rVV10": {"highest_filled": -6.22, "lowest_empty": -3.12}, "HSE06-D3(BJ)": {"highest_filled": -6.66, "lowest_empty": -2.7}}, "dipole_e_Å": 0.04}, {"state": "the arriving gas", "is": "a molecule of PH₃", "lengths_Å": {"P97–H98": 1.42}, "stiff_vibrations_per_cm": [2391, 2400, 2401], "bonded_neighbours_Å": {"P97": "H98 1.42, H100 1.42, H99 1.42", "H98": "P97 1.42"}, "bader_charges_e": {"P97": 1.35, "H98": -0.45}, "homo_lumo_gap_eV": {"r²SCAN+rVV10": 6.75, "HSE06-D3(BJ)": 6.92}}, {"state": "the path's start", "is": "a minimum", "energy_eV": -1.03, "lengths_Å": {"P97–Ga10": 2.47, "H98–N7": 3.7, "P97–H98": 1.41}, "stiff_vibrations_per_cm": [2425, 2472, 2503], "bonded_neighbours_Å": {"N7": "Ga5 1.83, Ga10 1.89, Ga25 1.90", "Ga10": "N12 1.87, N7 1.89, N24 1.96, P97 2.47", "P97": "H99 1.40, H100 1.41, H98 1.41, Ga10 2.47", "H98": "P97 1.41"}, "bader_charges_e": {"N7": -1.54, "Ga10": 1.51, "P97": 1.48, "H98": -0.44, "sum over the atoms from the gas": 0.18}, "gap_eV": {"r²SCAN+rVV10": 2.96, "HSE06-D3(BJ)": 3.81}, "dipole_e_Å": 0.49}, {"state": "the saddle", "is": "a saddle", "energy_eV": 0.12, "lengths_Å": {"P97–Ga10": 2.38, "H98–N7": 1.5, "P97–H98": 1.64}, "angles_deg": {"H98–P97–Ga10": 66, "P97–H98–N7": 130}, "imaginary_wavenumber_per_cm": 1265, "stiff_vibrations_per_cm": [1417, 2440, 2486], "bonded_neighbours_Å": {"N7": "Ga5 1.86, Ga25 1.93, Ga10 1.99", "Ga10": "N12 1.87, N24 1.94, N7 1.99, P97 2.38", "P97": "H99 1.40, H100 1.41, H98 1.64, Ga10 2.38", "H98": "P97 1.64"}, "bader_charges_e": {"N7": -1.51, "Ga10": 1.49, "P97": 0.75, "H98": 0.2, "sum over the atoms from the gas": 0.09}, "gap_eV": {"r²SCAN+rVV10": 2.92, "HSE06-D3(BJ)": 3.77}, "dipole_e_Å": 0.28}, {"state": "the path's end", "is": "a minimum", "energy_eV": -1.65, "lengths_Å": {"P97–Ga10": 2.32, "H98–N7": 1.02, "P97–H98": 3.37}, "stiff_vibrations_per_cm": [2383, 2408, 3440], "bonded_neighbours_Å": {"N7": "H98 1.02, Ga5 1.89, Ga25 1.95, Ga10 2.06", "Ga10": "N12 1.89, N24 2.00, N7 2.06, P97 2.32", "P97": "H99 1.42, H100 1.42, Ga10 2.32", "H98": "N7 1.02"}, "bader_charges_e": {"N7": -1.5, "Ga10": 1.38, "P97": 0.6, "H98": 0.43, "sum over the atoms from the gas": 0.13}, "gap_eV": {"r²SCAN+rVV10": 2.49, "HSE06-D3(BJ)": 3.27}, "dipole_e_Å": -0.09}]}, "structures": {"about": "Positions in Å of the reacting groups and the atoms that hold them, with the vacuum along +z. The slab is periodic in its plane, so two bonded atoms may be printed a cell apart. The minima and saddles are r²SCAN+rVV10's.", "the path's start": "Ga5 4.76 2.75 13.46; N7 4.59 4.56 13.67; Ga10 6.34 5.28 13.61; N12 6.44 7.14 13.68; N24 7.33 4.56 12.08; Ga25 3.68 5.20 12.13; P97 7.58 4.51 15.61; H98 6.70 4.36 16.70; H99 8.25 3.28 15.69; H100 8.52 5.38 16.17", "the saddle": "Ga5 4.76 2.72 13.42; N7 4.58 4.55 13.69; Ga10 6.43 5.28 13.64; N12 6.44 7.15 13.66; N24 7.34 4.56 12.09; Ga25 3.66 5.21 12.13; P97 6.34 4.58 15.91; H98 4.89 4.57 15.15; H99 6.79 3.35 16.41; H100 6.61 5.48 16.96", "the path's end": "Ga5 4.77 2.67 13.45; N7 4.60 4.54 13.63; Ga10 6.52 5.25 13.83; N12 6.42 7.13 13.66; N24 7.31 4.56 12.13; Ga25 3.66 5.23 12.06; P97 7.16 4.48 15.93; H98 4.12 4.80 14.50; H99 8.05 3.48 15.48; H100 8.17 5.47 16.09"}, "run_times": ["relaxations with the learned potential PET-MAD and D3(BJ) (96 atoms): 31 s on 8 vCPUs (Intel Xeon).", "search for the step's paths with the learned potential PET-MAD and D3(BJ) (100 atoms): 1,640 s on 16 vCPUs (Intel Xeon).", "r²SCAN+rVV10 relaxation in VASP, with the learned potential PET-MAD choosing the steps, 2 runs (96 to 100 atoms): 586 to 669 s each on 32 vCPUs (AMD EPYC).", "r²SCAN+rVV10 single point in VASP, after a rough start in RPBE, 5 runs (96 to 100 atoms): 461 to 730 s each on 32 vCPUs (AMD EPYC).", "r²SCAN+rVV10 relaxation of a molecule in VASP, with the learned potential PET-MAD choosing the steps (4 atoms): 144 s on 8 vCPUs (AMD EPYC).", "r²SCAN+rVV10 single point of a molecule in VASP, after a rough start in RPBE (4 atoms): 100 s on 8 vCPUs (AMD EPYC).", "r²SCAN+rVV10 search for saddles and their ends in VASP, with the learned potential PET-MAD choosing the steps (100 atoms): 7,900 s on 32 vCPUs (AMD EPYC).", "rev-vdW-DF2 single point of a molecule in VASP, after a rough start in RPBE (4 atoms): 47 s on 8 vCPUs (AMD EPYC).", "RPBE single point of a molecule in VASP, after a rough start in RPBE (4 atoms): 17 s on 8 vCPUs (AMD EPYC).", "HSE06-D3(BJ) single point of a molecule in VASP, after a rough start in RPBE (4 atoms): 37 s on 8 vCPUs (AMD EPYC).", "rev-vdW-DF2 single point in VASP, after a rough start in RPBE, 4 runs (96 to 100 atoms): 294 to 404 s each on 32 vCPUs (AMD EPYC).", "RPBE single point in VASP, after a rough start in RPBE, 4 runs (96 to 100 atoms): 238 to 274 s each on 32 vCPUs (AMD EPYC, Intel Xeon).", "HSE06-D3(BJ) single point in VASP, after a rough start in RPBE, 4 runs (96 to 100 atoms): 3,406 to 7,117 s each on 32 vCPUs (AMD EPYC).", "r²SCAN+rVV10 force constants by finite differences in VASP, 4 runs (96 to 100 atoms): 7,530 to 12,801 s each on 32 vCPUs (AMD EPYC).", "r²SCAN+rVV10 force constants by finite differences in VASP (4 atoms): 666 s on 8 vCPUs (AMD EPYC)."]}